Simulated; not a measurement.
{"formula": "Ca4Pt2N", "space_group": "I4/mmm", "property": "optical response and colour of a metal", "method": {"name": "r²SCAN", "program": "dft", "known_error": "In our tests on 21 metals, its reflectance near 633 nm missed the measured one by 4 percentage points in the median, but by 19 to 28 in copper, TiN and AuAl₂, and in an earlier test by 38 in VN."}, "notes": ["The spectrum is that of independent particles, without local fields or spin–orbit coupling. The free electrons' damping isn't calculated, but taken as 0.1 eV. The transitions between bands are smeared by 0.1 eV, and their lifetimes, which would smooth peaks and dips, are left out.", "A reflectance is a flat surface's at normal incidence, and the colour is that of its mirror reflection in daylight. They and ε are means over polarisations. The film is free-standing and has that mean ε, and the sunlight is AM1.5G. The sphere is far smaller than the wavelength, and a value for a range is a mean over photon energy. The dip is the lowest clear local minimum from 390 to 750 nm, and its place is only rough.", "The lowest plasmon is taken as the first energy at which ε₁ rises through zero with an ε₂ under 2, or under 5 if that zero is sharp. The strongest peak of energy loss can lie far higher."], "structure": {"cell": {"a": 4.666, "c": 14.597}, "sites": [["Ca", "4c", 0, 0.5, 0], ["Ca", "4e", 0, 0, 0.167], ["Pt", "4e", 0, 0, 0.3635], ["N", "2a", 0, 0, 0]], "relaxed_in": "r²SCAN", "starting_structure": "a calculated one from the Alexandria database"}, "values": {"unscreened_plasma_energy_of_free_electrons_eV": 2.86, "least_unscreened_plasma_energy_over_polarisations_eV": 1.94, "polarisation_of_plasmon_and_onset": "across c", "lowest_plasmon_eV": 0.89, "interband_onset_eV": null, "width_of_clear_window_above_plasmon_eV": 0.0, "reflectance_percent": {"450 nm": 40, "550 nm": 36, "633 nm": 39, "650 nm": 39}, "permittivity_at_633_nm": {"ε1": 8.5, "ε2": 12}, "dip_in_reflectance": {"wavelength_nm": 420, "reflectance_percent": 32}, "interband_ε2": {"0.5 eV": 18, "0.75 eV": 5.3, "1 eV": 2.6, "1.25 eV": 6.3, "1.5 eV": 6.3, "2 eV": 12, "3 eV": 7.9, "5 eV": 4.0}, "colour_CIELAB": {"L*": 68, "a*": 3, "b*": -1, "C*": 3}, "sunlight_absorbed_by_an_opaque_piece_percent": 62, "daylight_through_a_10_nm_film_percent": 38, "width_of_hyperbolic_range_eV": 0.0, "absorption_of_a_small_sphere_in_water_um2_per_um3": {"400 to 700 nm": 15, "700 to 1350 nm": 6.5}, "mean_interband_ε2_from_800_to_2500_nm": 6.3}, "ground_state": {"method": "r²SCAN", "program": "dft", "energy_above_hull_meV_per_atom": 109, "magnetic_order": "none"}, "notes_on_the_results": {"notes": ["The free electrons' plasma energy is 2.86 eV (3.2 across c and 1.9 along c). The plasmon is given for light polarised across c, where the crystal conducts best. With the transitions between bands, the lowest plasmon lies at 0.89 eV, where that polarisation's ε₁ rises through zero and ε₂, with the free electrons' part, is 3.4. With such a loss a zero counts only if its width is under a fifth of its energy, and this one's width is 0.17 eV, which depends on the assumed damping. By axis, the lowest plasmons are: 0.89 eV across c and 1.01 eV (a zero at 0.27 eV is too damped) along c.", "Up to 8 eV, the mean ε₂ of the transitions between bands has local peaks of 12 at 2.0 eV, 13 at 2.6 eV and 11 at 3.5 eV. For light polarised across c, the ε₂ of the transitions between bands is already over 1 at 0.3 eV, the lowest energy that is looked at, so no onset is given. It is over 1 at the plasmon, so no clear window, in which it would stay under 1, opens there.", "At 633 nm, depending on the polarisation, it reflects 36% across c and 45% along c, a contrast of 10 points by the unrounded values.", "Between 0.5 and 5 eV, a small sphere of it in water absorbs with its most prominent peak at 4.56 eV, where its cross-section for each volume is 108 μm² per μm³ and ε is −2.5 + 3.6i for the polarisation that absorbs most. The sphere's plasmon needs ε₁ near −3.5 and a small ε₂.", "From 7.31 eV to 8 eV, the highest that is looked at, ε₁ is negative for one polarisation and positive for another, and that is the widest of several such stretches. But to count as hyperbolic it has to be larger in size than ε₂ in both, and no such range is 0.05 eV wide. Within that stretch it comes nearest at 7.68 eV, where ε is 1.5 + 1.7i across c and −1.2 + 2.3i along c."]}, "run_times": {"this_property": ["r²SCAN single point with independent-particle optics (7 atoms, 400 k-points, 200-point k-mesh for the optics, 117 bands, k·p interpolation between the k-points): 44 s on 4 vCPUs (Intel Xeon)."]}}